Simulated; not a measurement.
{"formula": "Zr5Fe4Pd", "space_group": "P4/mmm", "property": "electric field gradients and quadrupole couplings", "method": {"name": "r²SCAN", "program": "our DFT code", "known_error": "In our tests on 74 crystals, none a known magnet or with a U, 83 quadrupole couplings lay typically 10% from the measured ones, but small ones can be far off, and in four salts with nearly degenerate d orbitals Fe's Mössbauer splittings were mostly 1.6 to 3 times too large."}, "notes": ["The gradients are for atoms at rest. Vzz is the tensor's principal value of largest size. A coupling is the size of eQVzz/h, for the isotope's tabulated quadrupole moment Q (Stone, IAEA, INDC(NDS)-0833, 2021). A site's number counts its element's sites in the structure's order.", "The gradient at Pd is what is left of large parts that cancel. In our repeats of gradients over 0.3 × 10²¹ V/m² that passed our other checks, our DFT code's and VASP's sizes differed by over a quarter at 3 of 36 sites of Pd and 12 of 55 of Pt.", "The gradients are those of the magnetic state, whose order, uneven filling of the orbitals or slight distortion can give a site a gradient or an asymmetry that the structure's symmetry forbids. Where it makes a site's atoms differ, the largest is given. An NQR line leaves out the hyperfine field of that order, which would split it.", "The remaining notes are on the crystal's structure and ground state.", "r²SCAN puts the magnetic metals Cr, Fe and Co too low in energy beside many of their compounds, so one that has been made can seem unstable, most of all where that element is among its competing phases.", "r²SCAN can give a metal moments that are too large, or that the real one lacks, and can choose the wrong order."], "caution": "The crystal's structure or ground state is in some doubt; see the notes after the results.", "values": {"sites": {"Zr1": {"Vzz_1e21_V_per_m2": -0.39, "asymmetry": 0.0, "isotope": "91Zr", "quadrupole_coupling_size_MHz": 1.64, "highest_NQR_line_MHz": 0.492}, "Zr2": {"Vzz_1e21_V_per_m2": -1.3, "asymmetry": 0.0, "isotope": "91Zr", "quadrupole_coupling_size_MHz": 5.52, "highest_NQR_line_MHz": 1.66}, "Zr3": {"Vzz_1e21_V_per_m2": 0.89, "asymmetry": 0.0, "isotope": "91Zr", "quadrupole_coupling_size_MHz": 3.81, "highest_NQR_line_MHz": 1.14}, "Fe1": {"Vzz_1e21_V_per_m2": 0.35, "asymmetry": 0.0}, "Fe2": {"Vzz_1e21_V_per_m2": 1.03, "asymmetry": 0.0}, "Pd": {"Vzz_1e21_V_per_m2": -6.01, "asymmetry": 0.0, "Vzz_axis": "along c", "isotope": "105Pd", "quadrupole_coupling_size_MHz": 95.9, "highest_NQR_line_MHz": 28.8}}}, "structure": {"cell": {"a": 3.23, "c": 16.358}, "sites": [["Zr", "1a", 0, 0, 0], ["Zr", "2g", 0, 0, 0.1971], ["Zr", "2g", 0, 0, 0.3906], ["Fe", "2h", 0.5, 0.5, 0.0983], ["Fe", "2h", 0.5, 0.5, 0.2986], ["Pd", "1d", 0.5, 0.5, 0.5]], "relaxed_in": "r²SCAN", "starting_structure": "a calculated one from the Alexandria database"}, "ground_state": {"method": "r²SCAN", "program": "our DFT code", "energy_above_hull_meV_per_atom": 103, "magnetic_order": "antiferromagnetic", "kind_of_order_is_decided_in_this_method": false}, "notes_on_the_results": {"notes": ["By Löwdin's projections, Pd's d orbitals hold 9.26 electrons, and dxy + dx²−y² − (dxz + dyz)/2 − dz² is +0.02, with z along the axis of Vzz. These counts move charge from anions to cations, so they compare only between sites with like neighbours, and to about 0.03 electron. A positive imbalance makes Vzz more positive, but uneven p orbitals, which aren't counted, often outweigh it.", "At Zr1, Zr2, Zr3, Fe1 and Fe2, a coarser mesh of k-points may change the gradient by up to a quarter, or by 0.04 × 10²¹ V/m² where it is small.", "The remaining notes are on the crystal's structure and ground state.", "The magnetic order is undecided, since the lowest states are too close to rank with confidence."]}, "run_times": {"this_property": ["Our DFT code, r²SCAN single point with electric field gradients, 2 runs (20 atoms, spin-polarised): 58 s (242 k-points) and 1.7 min (578 k-points) on 16 vCPUs (AMD EPYC).", "Our DFT code, r²SCAN single point (20 atoms, 256 k-points, spin-polarised): 77 s on 16 vCPUs (AMD EPYC).", "Together these used 63 vCPU-minutes."]}}